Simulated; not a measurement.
{"formula": "C6H8BrNO", "space_group": "P2_1/c", "property": "electric field gradients and quadrupole couplings", "method": {"name": "r²SCAN+rVV10", "program": "dft", "known_error": "In our tests on 74 crystals, 83 quadrupole couplings of various elements lay typically 10% from the measured ones, and within 25% four times in five, though small ones can be far off."}, "notes": ["The gradients are for atoms at rest. Vzz is the tensor's principal value of largest size. A coupling is the size of eQVzz/h, for the isotope's tabulated quadrupole moment Q (Stone, IAEA, INDC(NDS)-0833, 2021). A site's number counts its element's sites in the structure's order.", "Our tests had no ²H, and no ¹⁴N in a molecule. Where water or a CH₃, NH₃ or NH₄ group turns, a measured coupling is an average, and can be far smaller.", "The remaining notes are on the crystal's structure and ground state.", "In a crystal of molecules, the gap in r²SCAN+rVV10 was typically 35 to 45% narrower than by G₀W₀ in our tests."], "caution": "Some of these results are doubtful; see the notes after them.", "structure": {"cell": {"a": 7.408, "b": 6.158, "c": 16.823, "beta": 111.46}, "sites": [["C", "4e", 0.1725, 0.1152, 0.2106], ["C", "4e", 0.1715, 0.1114, 0.2931], ["C", "4e", 0.2451, 0.2019, 0.6847], ["C", "4e", 0.2413, 0.2135, 0.8477], ["C", "4e", 0.3159, 0.0243, 0.7374], ["C", "4e", 0.3122, 0.0311, 0.8196], ["H", "4e", 0.119, 0.5204, 0.6674], ["H", "4e", 0.1171, 0.5304, 0.8152], ["H", "4e", 0.1237, 0.2291, 0.0564], ["H", "4e", 0.2406, 0.2162, 0.912], ["H", "4e", 0.2495, 0.0389, 0.5769], ["H", "4e", 0.3701, 0.2225, 0.0975], ["H", "4e", 0.3693, 0.6186, 0.2153], ["H", "4e", 0.3339, 0.6472, 0.4183], ["O", "4e", 0.3794, 0.646, 0.3699], ["N", "4e", 0.2477, 0.1974, 0.5985], ["Br", "4e", 0.2169, 0.7108, 0.5182]], "relaxed_in": "r²SCAN+rVV10", "starting_structure": "a measured one from the Crystallography Open Database"}, "values": {"sites": {"C1": {"Vzz_1e21_V_per_m2": 2.16, "asymmetry": 0.26}, "C2": {"Vzz_1e21_V_per_m2": 3.31, "asymmetry": 0.05}, "C3": {"Vzz_1e21_V_per_m2": -3.21, "asymmetry": 0.56}, "C4": {"Vzz_1e21_V_per_m2": 2.0, "asymmetry": 0.33}, "C5": {"Vzz_1e21_V_per_m2": 1.75, "asymmetry": 0.04}, "C6": {"Vzz_1e21_V_per_m2": -3.55, "asymmetry": 0.08}, "H1": {"Vzz_1e21_V_per_m2": 2.85, "asymmetry": 0.08, "isotope": "2H", "quadrupole_coupling_size_MHz": 0.197, "highest_NQR_line_MHz": 0.152}, "H2": {"Vzz_1e21_V_per_m2": 2.87, "asymmetry": 0.06, "isotope": "2H", "quadrupole_coupling_size_MHz": 0.198, "highest_NQR_line_MHz": 0.151}, "H3": {"Vzz_1e21_V_per_m2": 2.73, "asymmetry": 0.07, "isotope": "2H", "quadrupole_coupling_size_MHz": 0.188, "highest_NQR_line_MHz": 0.145}, "H4": {"Vzz_1e21_V_per_m2": 2.91, "asymmetry": 0.08, "isotope": "2H", "quadrupole_coupling_size_MHz": 0.201, "highest_NQR_line_MHz": 0.155}, "H5": {"Vzz_1e21_V_per_m2": 2.5, "asymmetry": 0.05, "isotope": "2H", "quadrupole_coupling_size_MHz": 0.173, "highest_NQR_line_MHz": 0.131}, "H6": {"Vzz_1e21_V_per_m2": 2.6, "asymmetry": 0.07, "isotope": "2H", "quadrupole_coupling_size_MHz": 0.179, "highest_NQR_line_MHz": 0.138}, "H7": {"Vzz_1e21_V_per_m2": 2.82, "asymmetry": 0.09, "isotope": "2H", "quadrupole_coupling_size_MHz": 0.195, "highest_NQR_line_MHz": 0.151}, "H8": {"Vzz_1e21_V_per_m2": 3.16, "asymmetry": 0.16, "isotope": "2H", "quadrupole_coupling_size_MHz": 0.219, "highest_NQR_line_MHz": 0.172}, "O": {"Vzz_1e21_V_per_m2": 14.8, "asymmetry": 0.81, "isotope": "17O", "quadrupole_coupling_size_MHz": 9.16, "highest_NQR_line_MHz": 2.5}, "N": {"Vzz_1e21_V_per_m2": 2.4, "asymmetry": 0.21, "isotope": "14N", "quadrupole_coupling_size_MHz": 1.19, "highest_NQR_line_MHz": 0.953}, "Br": {"Vzz_1e21_V_per_m2": 6.04, "asymmetry": 0.59, "Vzz_axis": "at 24° to the line to its nearest atom, an H", "isotope": "79Br", "quadrupole_coupling_size_MHz": 45.1, "highest_NQR_line_MHz": 23.8}}}, "ground_state": {"method": "r²SCAN+rVV10", "program": "dft", "energy_above_hull_meV_per_atom": 165, "magnetic_order": "none"}, "notes_on_the_results": {"notes": ["By Löwdin's projections, Br's p orbital along the axis of Vzz holds 1.84 electrons, and the two across it 1.92 each on average. These counts move charge from anions to cations, so they compare only between sites with like neighbours, and to about 0.03 electron. In our tests an imbalance of under 0.2 electron followed the gradient poorly.", "Where the asymmetry is near 1, Vzz's sign and axis say little."]}, "run_times": {"this_property": ["r²SCAN+rVV10 single point with electric field gradients (68 atoms, 60 k-points): 27 s on 16 vCPUs (Intel Xeon).", "r²SCAN+rVV10 single point (68 atoms, 60 k-points): 30 s on 16 vCPUs (AMD EPYC).", "Together these used 15 vCPU-minutes."]}}